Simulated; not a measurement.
{"formula": "SiTe2", "space_group": "P2_1/c", "property": "lattice thermal conductivity", "of": {"temperature_K": 600}, "method": {"name": "the phonons' Boltzmann equation with three-phonon, four-phonon and isotope scattering, and wave-like tunnelling between branches, on forces from r²SCAN+rVV10", "program": "The DFT code, phono3py 4.13 and FourPhonon 1.3, with our own scripts for the force constants", "known_error": "In our test of r²SCAN+rVV10 near 300 K on 14 crystals of layers or chains, and none of molecules, it was typically a factor of 1.4 from the measured value, and mostly too high."}, "notes": ["The conductivity is a mean over directions, for the perfect lattice as it is at 0 K, whether or not that survives to this temperature.", "The force constants were fitted to the forces in 118 randomly displaced supercells, with Born charges found by perturbation theory with r²SCAN.", "Across weak bonds the value is the least sure: in three layered crystals, other random supercells moved it by 11 to 24%, and the ratio of the best direction to the worst by up to 37%.", "The strongest bonds set the cubic forces' share, which says little of a loosely held atom.", "The carriers' medians are weighted by the heat that each mode carries, and that of the free path needn't be the product of the other two. These medians follow whichever modes still carry the heat, so more scattering can raise them.", "The carriers' speed along a direction is only its part that way, and the figures that name no direction are of the mean.", "Branches are counted from the lowest at each wavevector.", "The phonons' mesh has 847 wavevectors, and a listed mode's share of the heat is that of all its equivalent wavevectors together. The modes nearest Γ also stand for the longer waves that the mesh misses, so their shares, and those of the lowest frequencies, depend on the mesh. The four-phonon rates are sampled at random, so the lifetime and share of a mode that is scattered mostly that way can be far off.", "Tunnelling between branches is in the conductivity, and is left out of the shares of the heat and of the medians.", "An element's sites are numbered in the order in which the structure lists them.", "Wavevectors q are in the reciprocal axes of the conventional cell.", "The values leave out spin–orbit coupling.", "The remaining notes are on the crystal's structure and ground state.", "Without spin–orbit coupling, a narrow gap in r²SCAN+rVV10 of a compound of Sb, Te, Hg or Tl can be too wide as well as too narrow.", "With spin–orbit coupling a gap in r²SCAN+rVV10 is usually too narrow, so it needn't be nearer the real one than the gap without."], "values": {"conductivity_W_per_m_K": 0.7, "conductivity_by_axis_W_per_m_K": {"a": 0.33, "b": 0.8, "c": 0.99}, "isotopically_pure_conductivity_W_per_m_K": 0.71, "conductivity_in_100_nm_grains_W_per_m_K": 0.62, "conductivity_by_axis_within_one_100_nm_grain_W_per_m_K": {"a": 0.28, "b": 0.72, "c": 0.86}, "frequency_below_which_heat_is_carried_in_100_nm_grains_cm-1": {"50%": 30, "90%": 115}, "percent_of_heat_by_the_lowest_three_branches_in_100_nm_grains": 59, "lattice_thermal_diffusivity_mm2_per_s": 0.59, "isochoric_heat_capacity_MJ_per_m3_K": 1.2, "heat_carriers": {"median_free_path_nm": 8.6, "median_speed_km_per_s": 1.2, "median_lifetime_ps": 6.3, "percent_of_heat_capacity_that_carries_half_the_heat": 2.2}, "heat_carriers_along_the_best_direction": {"median_speed_km_per_s": 0.96, "median_lifetime_ps": 6.4, "percent_of_heat_capacity_that_carries_half_the_heat": 1.3}, "heat_carriers_along_the_worst_direction": {"median_speed_km_per_s": 0.88, "median_lifetime_ps": 8.0, "percent_of_heat_capacity_that_carries_half_the_heat": 0.5}, "frequency_below_which_heat_is_carried_cm-1": {"50%": 27, "90%": 110}, "percent_of_heat_by_frequency_cm-1": {"0 to 50": 73, "50 to 100": 14, "100 to 150": 4, "150 to 200": 0, "200 to 250": 0, "250 to 300": 0, "300 to 350": 2, "350 to 400": 5, "over 400": 1}, "percent_of_heat_by_branch": {"1": 26, "2": 18, "3": 19, "4": 5, "5": 3, "6": 2, "7 to 36": 27}, "modes_that_carry_the_most_heat": [{"branch": 3, "at": "q = (0, 0, 1/11)", "equivalent_wavevectors": 2, "frequency_cm-1": 15, "speed_km_per_s": 3.1, "lifetime_ps": 22, "percent_of_heat": 1.5}, {"branch": 3, "at": "q = (1/11, 0, −1/11)", "equivalent_wavevectors": 2, "frequency_cm-1": 14, "speed_km_per_s": 3.0, "lifetime_ps": 23, "percent_of_heat": 1.4}, {"branch": 3, "at": "q = (0, 1/7, 1/11)", "equivalent_wavevectors": 4, "frequency_cm-1": 19, "speed_km_per_s": 2.8, "lifetime_ps": 12, "percent_of_heat": 1.2}, {"branch": 2, "at": "q = (0, 0, 1/11)", "equivalent_wavevectors": 2, "frequency_cm-1": 8, "speed_km_per_s": 1.8, "lifetime_ps": 56, "percent_of_heat": 1.2}, {"branch": 2, "at": "q = (1/11, 1/7, 0)", "equivalent_wavevectors": 4, "frequency_cm-1": 10, "speed_km_per_s": 1.6, "lifetime_ps": 32, "percent_of_heat": 1.1}, {"branch": 3, "at": "q = (1/11, 0, 1/11)", "equivalent_wavevectors": 2, "frequency_cm-1": 16, "speed_km_per_s": 2.8, "lifetime_ps": 21, "percent_of_heat": 0.9}, {"branch": 1, "at": "q = (0, 1/7, 1/11)", "equivalent_wavevectors": 4, "frequency_cm-1": 9, "speed_km_per_s": 1.6, "lifetime_ps": 28, "percent_of_heat": 0.9}, {"branch": 3, "at": "q = (0, 1/7, 0)", "equivalent_wavevectors": 2, "frequency_cm-1": 10, "speed_km_per_s": 2.0, "lifetime_ps": 29, "percent_of_heat": 0.9}], "heat_capacity_weighted_anharmonic_linewidth_percent_of_frequency": 2.3, "cubic_forces_at_classical_thermal_displacements_percent_of_harmonic": 26, "four_phonon_percent_of_heat_carrying_phonons_scattering": 18, "tunnelling_percent_of_conductivity": 13}, "structure": {"cell": {"a": 6.697, "b": 9.222, "c": 6.615, "beta": 98.33}, "sites": [["Si", "4e", 0.1218, 0.1346, 0.1179], ["Te", "4e", 0.2521, 0.6063, 0.5048], ["Te", "4e", 0.2538, 0.132, 0.4941]], "relaxed_in": "r²SCAN+rVV10", "starting_structure": "a guess, made by putting other elements into another crystal's structure, and relaxing or resizing it with learned potentials"}, "ground_state": {"method": "r²SCAN+rVV10", "program": "dft", "energy_above_hull_meV_per_atom": 7, "magnetic_order": "none"}, "notes_on_the_results": {"notes": ["The conductivity would be 23% higher without four-phonon scattering, and 2% lower in the relaxation-time approximation.", "Our own correction for the longest sound waves, which phono3py's mesh samples poorly, gives 7% of the conductivity.", "The grains' walls are taken to scatter every phonon. The conductivity in grains includes 0.09 W/(m K) of tunnelling, which was calculated again with the walls' scattering added to the modes' widths. The values by axis within one grain include tunnelling.", "Tunnelling isn't calculated again for the mean values without four-phonon scattering and with one isotope of each element, but is held at 0.09 W/(m K).", "By the fitted force constants, the lowest optical mode at Γ is 42 cm⁻¹, with 93% of its kinetic energy on Te (61% on Te2 and 33% on Te1); and the lowest mode of the waves that double the cell, at q = (1/2, 0, 0), is 14 cm⁻¹, moving the atoms mostly along c, with 90% of its kinetic energy on Te (46% on Te2 and 43% on Te1) and 10% on Si. Under 40 cm⁻¹ the fit can be off by tens of cm⁻¹, and can hide a weak instability. A mode can be low because its atoms are heavy, so these shares needn't show which atom is held most loosely.", "A separate calculation of its harmonic spectrum, by frozen waves, found no imaginary mode at its own wavevectors.", "The remaining notes are on the crystal's structure and ground state.", "The crystal lies 7 meV per atom above another structure of this formula, one built by analogy with a form of SiS₂, in space group P2_1/c too, whose strongest bonds, judged by their lengths, form a three-dimensional network."]}, "run_times": {"this_property": ["Drawing of randomly displaced supercells: 1 s on 4 vCPUs (AMD EPYC).", "r²SCAN+rVV10 single point, 122 runs: from 6 s (48 atoms, 4 k-points) to 41 s (60 atoms, 12 k-points) on 16 vCPUs, summing to 28 min.", "r²SCAN DFPT permittivity and Born charges with their ground state (12 atoms, 60 k-points, further k-points of its own for the field's response): 96 s on 16 vCPUs (AMD EPYC).", "phono3py and FourPhonon, phonon Boltzmann transport with three-phonon scattering and randomly sampled four-phonon processes, after a fit of force constants to given forces (12 atoms, 847 three-phonon q-points): 5.4 min on 16 vCPUs (AMD EPYC).", "Together these used 9.3 vCPU-hours."]}}